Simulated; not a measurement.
{"step": "Ni(CH3CH(CH3)NCHCNCH(CH3)CH3)* → Ni* + CH3CH(CH3)NCHCNCH(CH3)CH3*", "face": "NiSi₂(111)", "about": "Part of a network of reactions for the thermal atomic layer deposition of NiSi2 on itself. The slab was cut from the crystal at rev-vdW-DF2's lattice (a = 5.437 Å), and is 10.9 Å thick, with its lowest 50% of atoms held and Si outermost. In rev-vdW-DF2 it had the lowest surface energy of 18 endings of 9 low-index faces that aren't polar, each in its smallest cell, at chemical potentials midway between those of the film's equilibria with its two neighbouring solids. In rev-vdW-DF2's tests of this slab with Cl, CO and an adatom, a finer k-mesh than the energies' moved an energy of adsorption by up to 0.02 eV (2.5%), a wider cell (where the site was the same) by 0.009 eV (1.1%), and more held layers by 0.01 eV (1.2%), where the percentages are of those energies' mean size.", "method": "Plane-wave PAW DFT in our DFT code. rev-vdW-DF2 made the structures and vibrations, from starts that learned potentials proposed, and r²SCAN+rVV10, optB88-vdW and RPBE are single points on those structures. optB88-vdW is close kin to rev-vdW-DF2, so their agreement shows little, and RPBE has no dispersion, so it binds large fragments too weakly. A star marks what is adsorbed. Each fragment is alone in its cell on a clean face, where a film that grows is crowded and rough. Energies are electronic, with no zero-point energy unless they say so. The slab is Ni48Si96, with its lowest 72 atoms held, in a cell of 1.54 nm² by 30 Å, with a dipole correction. Its k-mesh is 2×2 shifted for structures and 2×2 shifted for energies, which are extrapolated from a Gaussian smearing of 0.2 eV. Each energy had a search for lower electronic states. rev-vdW-DF2's also tested for a magnet, and the other methods have spin only where it found one. Wavenumbers are with the slab held still, so by the reduced mass the stretch of a bond to one of its atoms is too low, by up to about half where that atom is much the lighter. Reactants and products are each at their lowest found, and apart, from runs that aren't among those timed here. Atoms count as bonded within 1.22 times the sum of their covalent radii plus 0.1 Å, and hollows of different stacking aren't told apart.", "search": "The learned potential PET-MAD began 32 scans, and refined the lowest, which it also tried at 24 other places. Another learned potential climbed from 32 copies of the lowest tops. A second search began from a low pose of Ni(CH3CH(CH3)NCHCNCH(CH3)CH3)* that DFT had relaxed. DFT tried 2 of the lowest paths, and a lower one may exist. Moves between sites and conformers are taken to be faster than the step. One calculator jumped between all these structures, which is the likely cause of any warning on its trajectory's energy.", "known_errors": ["Against 15 barriers of small molecules on Ru, Rh, Ir and NiAl, derived from measurements (three are those of functionals that match molecular beams, one of them RPBE), the mean absolute error was 0.41 eV (46% of the mean size) in rev-vdW-DF2, 0.50 (55%) in r²SCAN+rVV10, 0.35 (39%) in optB88-vdW and 0.16 (18%) in RPBE. On average rev-vdW-DF2 put the 7 from the gas 0.56 eV (77%) too low, the 5 splittings on the surface 0.29 eV (31%) too low and the 3 recombinations 0.28 eV (22%) too high. In rev-vdW-DF2, 29 differences between them of over 0.2 eV (0.87 on average) were 58% off, and 86% had the right sign. So rev-vdW-DF2 missed our pass mark (0.2 eV and 25%, with differences under 50% off and 85% right in sign). RPBE met it. Trends between faces are barely tested. No measured case had a halogen, a precursor or a large ligand, or was on Mo or a silicide.", "In all 26 whole reactions that were checked against tabulated enthalpies (of metal halides, carbonyls and RuO₄), all four methods put the way from the gaseous precursor to the film too far uphill, by a mean 1.6 to 1.9 eV a molecule (47% to 57% of the mean size). Their spread doesn't show this error, and how it's shared among the steps is unknown.", "A random 162 steps were searched again on PET-MAD alone, about three times as hard and from another seed. In rev-vdW-DF2 its top was over 0.1 eV lower (about 14% of a typical barrier) in 24, and that much higher in 11. Only 10 of the lower ones were converged saddles that lead to the products, and those were at most 0.5 eV lower.", "As a test of the program alone, VASP made r²SCAN+rVV10 single points on the same structures for 1099 steps of smaller fragments without spin. Its barriers differed from our DFT code's by a mean 0.004 eV (0.6% of their mean size), and by at most 0.03."], "outcome": "On the lowest proposed path DFT found no saddle, and its start relaxed straight to the products. The top is no stationary point: DFT relaxed it with its reacting coordinates held where PET-MAD's path was highest, and with springs on any other bond within the adsorbate that was about to part.", "top_above_the_reactants_eV": {"r²SCAN+rVV10": 0.44, "optB88-vdW": 0.57, "RPBE": 0.81}, "reaction_energy_eV": {"rev-vdW-DF2": -0.27, "r²SCAN+rVV10": -0.39, "optB88-vdW": -0.21, "RPBE": -0.02, "range": "0.37 eV, 166% of their mean size (0.18 eV without RPBE)", "signs": "too near zero to tell"}, "rates": {"about": "By transition-state theory, at kT/h over the highest in free energy of the top and the two sides, with no tunnelling, diffusion or count of equivalent paths. Where two fragments meet, a constant is per site, and is to be multiplied by both coverages. The adsorbate's atoms vibrate harmonically on a rigid slab, with imaginary modes and those under 50 cm⁻¹ raised to that, which understates the entropy of what is loosely bound.", "°C": [200, 300, 400], "forward": {"rev-vdW-DF2_zero_point_change_to_the_top_eV": -0.02, "rev-vdW-DF2_prefactor_over_the_top_at_300_°C_per_s": "9.5e+11", "log10_rate_constant_per_s": {"rev-vdW-DF2": [6.9, 7.8, 8.4], "r²SCAN+rVV10": [7.5, 8.3, 8.8], "optB88-vdW": [6.1, 7.1, 7.9], "RPBE": [3.5, 5.0, 6.1], "range": [4.0, 3.3, 2.7], "range_without_RPBE": [1.4, 1.2, 0.9]}}, "backward": {"rev-vdW-DF2_zero_point_change_to_the_top_eV": -0.02, "rev-vdW-DF2_prefactor_over_the_top_at_300_°C_per_s": "2.6e+12", "log10_rate_constant_per_s": {"rev-vdW-DF2": [4.4, 5.8, 6.8], "r²SCAN+rVV10": [3.8, 5.3, 6.4], "optB88-vdW": [4.4, 5.8, 6.8], "RPBE": [3.8, 5.3, 6.4], "range": [0.6, 0.5, 0.4], "range_without_RPBE": [0.6, 0.5, 0.4]}}}, "in_rev-vdW-DF2": {"apart": {"Ni(CH3CH(CH3)NCHCNCH(CH3)CH3)*": "Ni to 3 Ni and 4 Si; N to 1 Si; C to 1 Si", "Ni*": "Ni to 3 Ni and 4 Si", "CH3CH(CH3)NCHCNCH(CH3)CH3*": "N to 1 Si (×2); C to 1 Ni and 1 Si"}, "along_the_path": {"top": {"eV_against_the_top_on_the_structures_mesh": 0.0, "parting_Ni1–N12_Å": 2.69, "bonded": "Ni to 3 Ni and 4 Si; N to 1 Si (×2); C to 1 Ni and 1 Si"}, "after": {"eV_against_the_top_on_the_structures_mesh": -0.2, "parting_Ni1–N12_Å": 3.23, "bonded": "Ni to 3 Ni and 4 Si; N to 1 Si (×2); C to 1 Ni and 1 Si"}}, "at_the_top": {"bonds_to_the_slab_Å": {"Ni1–Si(s)": [2.16, 2.25, 2.34, 2.37], "Ni1–Ni(s)": [2.52, 2.53, 2.54], "N12–Si(s)": [1.8], "C13–Si(s)": [1.96], "C13–Ni(s)": [2.03], "N16–Si(s)": [1.9]}, "own_bonds_Å": {"C2–C6": 1.53, "C6–C8": 1.52, "C6–N12": 1.47, "N12–C13": 1.45, "C13–C14": 1.47, "C14–N16": 1.3, "N16–C17": 1.48, "C17–C19": 1.53, "C17–C23": 1.52}, "bader_charge_e": -1.95, "bader_charges_e": {"Ni1": -0.32, "C2": 0.02, "C6": 0.35, "C8": 0.01, "N12": -1.32, "C13": -0.37, "C14": 0.59, "N16": -1.37, "C17": 0.31, "C19": 0.02, "C23": 0.02}, "work_function_eV": {"clean": 4.74, "with_it": 3.69}, "d_band_centre_of_the_bonded_atoms_when_clean_eV": -2.66, "largest_move_of_a_slab_atom_Å": 0.22, "wavenumbers_cm-1": "18 59 66 71 84 107 125 166 185 197 209 218 224 229 243 250 258 279 302 365 388 405 426 482 491 533 623 645 819 833 860 892 903 915 931 935 943 1034 1080 1105 1118 1128 1150 1156 1158 1267 1304 1306 1316 1345 1348 1357 1366 1372 1426 1428 1430 1434 1441 1447 1452 1453 1512 2837 2879 2926 2930 2930 2935 2990 2996 2996 2998 3005 3012 3015 3016 3017", "structure_Å": "Ni1 0.00 0.00 0.49; C2 3.57 2.17 3.40; H3 3.88 3.05 2.81; H4 3.62 2.41 4.47; H5 4.30 1.37 3.19; C6 2.15 1.75 3.02; H7 1.85 0.91 3.68; C8 1.15 2.88 3.20; H9 1.14 3.22 4.25; H10 0.13 2.57 2.93; H11 1.42 3.75 2.57; N12 2.08 1.26 1.63; C13 2.78 0.07 1.21; C14 2.66 -1.06 2.14; H15 3.15 -1.01 3.12; N16 1.92 -2.08 1.84; C17 1.66 -3.21 2.78; H18 1.52 -4.09 2.12; C19 0.35 -2.93 3.52; H20 0.08 -3.80 4.13; H21 0.46 -2.05 4.19; H22 -0.47 -2.73 2.82; C23 2.83 -3.49 3.71; H24 2.64 -4.44 4.23; H25 2.96 -2.71 4.47; H26 3.77 -3.59 3.14; Si(s) -0.01 -0.02 -1.67; Ni(s) -1.05 1.94 -0.72; Ni(s) -1.07 -1.98 -0.69; Ni(s) 2.20 -0.12 -0.74; Si(s) 1.17 -2.03 0.10; Si(s) -2.22 -0.02 0.13; Si(s) 1.28 1.93 0.16; Si(s) 4.42 0.02 0.14"}}, "notes": ["Whatever has over nine atoms other than H is in a wider cell than the rest. Each energy is taken against its own cell's clean slab.", "Another path has a saddle in rev-vdW-DF2, at +0.38 eV from this top."], "run_times": ["a search for a fragment's poses with the learned potential PET-MAD (170 atoms): 2,443 s on 16 vCPUs (Intel Xeon).", "a search for a step's saddles with the learned potential PET-MAD, 2 runs (170 atoms): 3,461 to 3,833 s each on 16 vCPUs (AMD EPYC).", "rev-vdW-DF2 search for a saddle and its ends in our DFT code, with the learned potential PET-MAD choosing the steps, 2 runs (170 atoms): 5,118 to 6,627 s each on 16 vCPUs (Intel Xeon).", "rev-vdW-DF2 relaxation of a slab in our DFT code (144 atoms): 56 s on 16 vCPUs (AMD EPYC).", "rev-vdW-DF2 single point on a slab in our DFT code, with a search for lower electronic states, 3 runs (144 to 170 atoms): 43 to 721 s each on 16 vCPUs (AMD EPYC, Intel Xeon).", "r²SCAN+rVV10 single point on a slab in our DFT code, with a search for lower electronic states, 2 runs (144 to 170 atoms): 229 to 261 s each on 16 vCPUs (AMD EPYC).", "optB88-vdW single point on a slab in our DFT code, with a search for lower electronic states, 2 runs (144 to 170 atoms): 49 to 223 s each on 16 vCPUs (AMD EPYC, Intel Xeon).", "RPBE single point on a slab in our DFT code, with a search for lower electronic states, 2 runs (144 to 170 atoms): 35 to 148 s each on 16 vCPUs (AMD EPYC, Intel Xeon).", "searches for saddles and their ends with a learned potential, and not DFT (170 atoms): 24 s on one shared H100.", "rev-vdW-DF2 force constants of an adsorbate by finite differences in our DFT code, 5 runs (170 atoms): 994 to 4,649 s each on 16 vCPUs (AMD EPYC, Intel Xeon)."]}